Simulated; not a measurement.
{"formula": "Sm3TaO7", "space_group": "C222_1", "property": "lattice thermal conductivity", "of": {"temperature_K": 300}, "method": {"name": "the phonons' Boltzmann equation with three-phonon, four-phonon and isotope scattering, and wave-like tunnelling between branches, on forces from r²SCAN", "program": "Our DFT code, phono3py 4.13 and FourPhonon 1.3, with our own scripts for the force constants", "known_error": "In our test of r²SCAN near 300 K on 44 crystals that are bonded in three dimensions, it lay typically 13% above single crystals' measured values and 50% above polycrystals', and one in ten was off by a factor of 2."}, "notes": ["The conductivity is a mean over directions, for the perfect lattice as it is at 0 K, whether or not that survives to this temperature.", "The force constants were fitted to the forces in 70 randomly displaced supercells, with Born charges found by perturbation theory in our DFT code with r²SCAN.", "The strongest bonds set the cubic forces' share, which says little of a loosely held atom.", "The carriers' medians are weighted by the heat that each mode carries, and that of the free path needn't be the product of the other two. These medians follow whichever modes still carry the heat, so more scattering can raise them.", "Branches are counted from the lowest at each wavevector.", "The phonons' mesh has 250 wavevectors, and a listed mode's share of the heat is that of all its equivalent wavevectors together. The modes nearest Γ also stand for the longer waves that the mesh misses, so their shares, and those of the lowest frequencies, depend on the mesh. The four-phonon rates are sampled at random, so the lifetime and share of a mode that is scattered mostly that way can be far off.", "Tunnelling between branches is in the conductivity, and is left out of the shares of the heat and of the medians.", "The 4f levels of Sm, which scatter phonons and hold heat in a real crystal, are left out.", "An element's sites are numbered in the order in which the structure lists them.", "Wavevectors q are in the reciprocal axes of the conventional cell. After ≡ comes the shortest equivalent one.", "Our tests of these vibrations against measurement had no crystal with a partly filled 4f shell in the core.", "The values leave out spin–orbit coupling.", "The remaining notes are on the crystal's structure and ground state.", "Sm is calculated as trivalent, with its 4f electrons held in the core, so their moment and levels are left out. Its PAW file is pslibrary's, regenerated with an added f projector that was set by agreement with VASP.", "Sm's empty 4f level may really lie below the conduction band, and narrow the gap.", "The gap in r²SCAN is usually too narrow, unless a real 4f level lies inside it.", "With spin–orbit coupling a gap in r²SCAN is usually too narrow, so it needn't be nearer the real one than the gap without.", "The ground state's values with spin–orbit coupling are our DFT code's without it, plus the changes that VASP finds in r²SCAN, since our DFT code can't add it with our PAW files that hold 4f electrons in the core."], "caution": "The crystal's structure or ground state is in some doubt; see the notes after the results.", "structure": {"cell": {"a": 7.666, "b": 10.71, "c": 7.57}, "sites": [["Sm", "4a", 0.0338, 0, 0], ["Sm", "8c", 0.2325, 0.2687, 0.7588], ["Ta", "4a", 0.5016, 0, 0], ["O", "4b", 0, 0.1294, 0.25], ["O", "4b", 0, 0.5619, 0.25], ["O", "4b", 0, 0.8624, 0.25], ["O", "8c", 0.1758, 0.3733, 0.0412], ["O", "8c", 0.2013, 0.3787, 0.477]], "relaxed_in": "r²SCAN", "starting_structure": "a measured one from the Crystallography Open Database"}, "values": {"conductivity_W_per_m_K": 3.1, "conductivity_by_axis_W_per_m_K": {"a": 2.3, "b": 2.7, "c": 4.3}, "isotopically_pure_conductivity_W_per_m_K": 3.1, "conductivity_in_100_nm_grains_W_per_m_K": 2.2, "conductivity_by_axis_within_one_100_nm_grain_W_per_m_K": {"a": 1.7, "b": 2.0, "c": 2.9}, "frequency_below_which_heat_is_carried_in_100_nm_grains_cm-1": {"50%": 62, "90%": 204}, "percent_of_heat_by_the_lowest_three_branches_in_100_nm_grains": 60, "lattice_thermal_diffusivity_mm2_per_s": 1.3, "isochoric_heat_capacity_MJ_per_m3_K": 2.35, "heat_carriers": {"median_free_path_nm": 41, "median_speed_km_per_s": 2.8, "median_lifetime_ps": 15, "percent_of_heat_capacity_that_carries_half_the_heat": 0.38}, "frequency_below_which_heat_is_carried_cm-1": {"50%": 47, "90%": 162}, "percent_of_heat_by_frequency_cm-1": {"0 to 50": 51, "50 to 100": 28, "100 to 150": 9, "150 to 200": 4, "200 to 250": 1, "250 to 300": 1, "over 300": 5}, "percent_of_heat_by_branch": {"1": 20, "2": 37, "3": 17, "4": 2, "5": 1, "6": 1, "7 to 66": 22}, "modes_that_carry_the_most_heat": [{"branch": 2, "at": "q = (1/5, 0, 0)", "equivalent_wavevectors": 2, "frequency_cm-1": 28, "speed_km_per_s": 3.0, "lifetime_ps": 75, "percent_of_heat": 5.9}, {"branch": 1, "at": "q = (0, 0, 1/5)", "equivalent_wavevectors": 2, "frequency_cm-1": 28, "speed_km_per_s": 3.0, "lifetime_ps": 69, "percent_of_heat": 5.7}, {"branch": 3, "at": "q = (0, 0, 1/5)", "equivalent_wavevectors": 2, "frequency_cm-1": 54, "speed_km_per_s": 5.8, "lifetime_ps": 19, "percent_of_heat": 5.7}, {"branch": 2, "at": "q = (0, 1/5, 1/5)", "equivalent_wavevectors": 4, "frequency_cm-1": 34, "speed_km_per_s": 2.9, "lifetime_ps": 44, "percent_of_heat": 5.2}, {"branch": 2, "at": "q = (0, 0, 1/5)", "equivalent_wavevectors": 2, "frequency_cm-1": 31, "speed_km_per_s": 3.5, "lifetime_ps": 36, "percent_of_heat": 3.8}, {"branch": 2, "at": "q = (1/5, 1/5, 0)", "equivalent_wavevectors": 4, "frequency_cm-1": 34, "speed_km_per_s": 2.8, "lifetime_ps": 35, "percent_of_heat": 3.7}, {"branch": 1, "at": "q = (0, 1/5, 1/5)", "equivalent_wavevectors": 4, "frequency_cm-1": 33, "speed_km_per_s": 2.8, "lifetime_ps": 31, "percent_of_heat": 3.4}, {"branch": 2, "at": "q = (1/5, 1/5, 1/5)", "equivalent_wavevectors": 8, "frequency_cm-1": 42, "speed_km_per_s": 2.7, "lifetime_ps": 19, "percent_of_heat": 3.3}], "heat_capacity_weighted_anharmonic_linewidth_percent_of_frequency": 3.2, "cubic_forces_at_classical_thermal_displacements_percent_of_harmonic": 15, "four_phonon_percent_of_heat_carrying_phonons_scattering": 15, "tunnelling_percent_of_conductivity": 18}, "ground_state": {"method": "r²SCAN", "program": "our DFT code", "energy_above_hull_meV_per_atom": 0, "magnetic_order_without_4f_moments": "none"}, "notes_on_the_results": {"notes": ["The conductivity would be 17% higher without four-phonon scattering, and unchanged in the relaxation-time approximation.", "Our own correction for the longest sound waves, which phono3py's mesh samples poorly, gives 17% of the conductivity.", "The grains' walls are taken to scatter every phonon. The conductivity in grains includes 0.57 W/(m K) of tunnelling, which was calculated again with the walls' scattering added to the modes' widths. The values by axis within one grain include tunnelling.", "Tunnelling isn't calculated again for the mean values without four-phonon scattering and with one isotope of each element, but is held at 0.56 W/(m K).", "By the fitted force constants, the lowest optical mode at Γ is 75 cm⁻¹, with 68% of its kinetic energy on Sm (53% on Sm1 and 14% on Sm2), 20% on O (17% on O4) and 12% on Ta; and the lowest mode of the waves that double the cell, at the zone-boundary point q = (1, 0, 0) ≡ (0, 1, 0), is 36 cm⁻¹, with 61% of its kinetic energy on Sm (37% on Sm2 and 24% on Sm1) and 39% on O (26% on O4). Under 40 cm⁻¹ the fit can be off by tens of cm⁻¹, and can hide a weak instability. A mode can be low because its atoms are heavy, so these shares needn't show which atom is held most loosely.", "A separate calculation of its harmonic spectrum, by frozen waves, found no imaginary mode at its own wavevectors.", "The remaining notes are on the crystal's structure and ground state.", "The ground state's band edges weren't searched for again with spin–orbit coupling, so its gap with that may be too wide."]}, "run_times": {"this_property": ["Drawing of randomly displaced supercells: 3 s on 4 vCPUs (Intel Xeon).", "Our DFT code, r²SCAN single point, 62 runs: from 11 s (88 atoms, 4 k-points) to 29 s (110 atoms, 6 k-points) on 16 vCPUs (AMD EPYC), summing to 18 min.", "Our DFT code, r²SCAN single point, 12 runs: from 20 s (88 atoms, 2 k-points) to 27 s (66 atoms, 4 k-points) on 4 vCPUs (AMD EPYC), summing to 4.8 min.", "Our DFT code, r²SCAN DFPT permittivity and Born charges with their ground state (22 atoms, 36 k-points, 144-point k-mesh for the field's response in a reduced basis): 19 min on 4 vCPUs (AMD EPYC 7R32).", "phono3py and FourPhonon, phonon Boltzmann transport with three-phonon scattering and randomly sampled four-phonon processes, after a fit of force constants to given forces (22 atoms, 250 three-phonon q-points): 6.9 min on 16 vCPUs (AMD EPYC).", "Together these used 8.3 vCPU-hours."]}}